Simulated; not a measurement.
{"formula": "CaNi6In6", "space_group": "Immm", "property": "magnetic ground state among collinear orders", "method": {"name": "r²SCAN", "program": "dft", "known_error": "On metals of V to Ni other than oxides and halides in our tests, it told rightly whether a magnet has a net moment or is an antiferromagnet in 82 of 96, made strong magnets' net moments 14% too large on average, and gave moments to 13 of 22 that have no magnetic order. Its competing phases and elements may have used any of our builds. Put on one zero, their energies agreed within 0.13 meV per atom in nine of ten, but about one magnetic run in fifty ended in another state."}, "notes": ["The moments are spins alone, and a site's is that within a sphere whose radius is about 0.4 of its atom's shortest bond.", "A label such as Ni1 counts that element's sites, in the structure's order.", "The polarisation is averaged over about 0.1 eV.", "Moments that are too large can reverse the polarisation's sign, as they do in iron.", "In our tests r²SCAN made most magnetic metals' net moments too large, a few by over half. A weak moment can be several times too large, and even a large one may not be real."], "caution": "Some of these results are doubtful; see the notes after them.", "structure": {"cell": {"a": 5.261, "b": 8.885, "c": 9.122}, "sites": [["Ca", "2a", 0, 0, 0], ["Ni", "4h", 0, 0.2596, 0.5], ["Ni", "8k", 0.25, 0.25, 0.25], ["In", "4g", 0, 0.3286, 0], ["In", "4i", 0, 0, 0.3408], ["In", "4j", 0.5, 0, 0.1774]], "relaxed_in": "r²SCAN", "starting_structure": "a calculated one from the Alexandria database"}, "values": {"magnetic_order": "ferromagnetic", "kind_of_order_is_decided_in_this_method": false, "net_moment_μB_per_formula_unit": 0.59, "magnetisation_T": 0.032, "site_moments_μB": {"Ni1": 0.12, "Ni2": 0.11}, "spin_polarisation_at_fermi_level_percent": 17, "list_of_orders": [{"order": "parallel spins", "energy_meV_per_magnetic_atom": -0.8}, {"order": "no moments", "energy_meV_per_magnetic_atom": 0}]}, "ground_state": {"method": "r²SCAN", "program": "dft", "energy_above_hull_meV_per_atom": 45}, "notes_on_the_results": {"notes": ["By their coarse meshes of k-points, the list's energies can be several meV off.", "The magnetic order is undecided, since the lowest states are too close to rank with confidence. One of them has no moments, and the values are for another. DFT often gives a metal weak moments that the real one lacks, so this one's may not be real.", "No state is clearly lower than this one, of those found from eight collinear starts. The list's distances and energies, per Ni, are from rougher runs with fewer k-points, on the structure relaxed from parallel spins. With the full k-points, and relaxed only where that promised a gain, the best other state lies 0.5 meV per Ni higher. One rougher run, whose opposed spins are slight within the atomic spheres, ended 0.5 meV per Ni above parallel spins, and isn't counted among the other states."]}}